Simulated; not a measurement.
{"formula": "ZrGeMoO6", "space_group": "P4_2nm", "property": "magnetic ordering temperature, exchange couplings and magnons", "method": {"name": "r²SCAN+U (U = 2.7 eV on Mo) fit to collinear orders' energies, with a classical Monte Carlo", "program": "The DFT code and UppASD 6.0.2", "known_error": "On oxides and fluorides with a U it was mostly too low, and came within a quarter of the measured ordering temperature for 7 of 9 in our first test but only 1 of 11 in a second, where it gave 0.1 to 2 times the measured one, and it was far too high for a ferromagnetic iodide."}, "notes": ["The couplings are from the energies of collinear orders, with the relaxed crystal held. 14 runs were made, in cells of up to 36 atoms. The k-meshes have 24 to 75 points.", "The magnons are from linear spin-wave theory without anisotropy.", "The Curie–Weiss temperature is much rougher than an ordering temperature, and can have the wrong sign where couplings compete.", "A coupling's neighbours are the number of such pairs that an atom of its first site has, on average.", "With the same couplings, quantum spins S would have mean-field and Curie–Weiss temperatures (S + 1)/S times as large as these classical ones.", "With a U the couplings and magnons may still be too strong. Classical spins order too low, which can hide that in the temperature.", "The remaining notes are on the crystal's structure and ground state.", "The gap in r²SCAN+U may be too narrow, but a U on Mo or W can also open a gap in a crystal that is really a metal.", "r²SCAN+U can choose the wrong magnetic order, or give one to a crystal that really has none."], "values": {"neel_temperature_K": 35, "mean_field_temperature_K": 48, "curie_weiss_temperature_K": -49, "model_keeps_the_order": true, "magnon_bandwidth_meV": 13, "fastest_magnon_speed_km_per_s": 5.5, "mean_spins_with_what_they_induce_μB": {"Mo": 2.0}, "chief_couplings": [{"pair": "Mo–Mo", "distance_Å": 4.66, "neighbours": 4, "spins": "opposed", "J_meV": -2.37}, {"pair": "Mo–Mo", "distance_Å": 5.69, "neighbours": 4, "spins": "opposed", "J_meV": -0.72}, {"pair": "Mo–Mo", "distance_Å": 5.69, "neighbours": 4, "spins": "parallel", "J_meV": 0.11}, {"pair": "Mo–Mo", "distance_Å": 6.59, "neighbours": 2, "spins": "parallel", "J_meV": -0.34}, {"pair": "Mo–Mo", "distance_Å": 9.29, "neighbours": 2, "spins": "opposed", "J_meV": -0.09}]}, "structure": {"cell": {"a": 4.662, "c": 9.286}, "sites": [["Zr", "2a", 0, 0, 0], ["Ge", "2a", 0, 0, 0.3377], ["Mo", "2a", 0, 0, 0.6719], ["O", "4c", 0.1856, 0.1856, 0.4945], ["O", "4c", 0.1943, 0.1943, 0.1827], ["O", "4c", 0.2125, 0.2125, 0.8356]], "relaxed_in": "r²SCAN+U (U = 2.7 eV on Mo)", "starting_structure": "a calculated one from the Alexandria database"}, "ground_state": {"method": "r²SCAN+U", "program": "dft", "energy_above_hull_meV_per_atom": 95, "magnetic_order": "antiferromagnetic"}, "notes_on_the_results": {"notes": ["They are fitted to E = −Σ J e·e over pairs of unit vectors, so a positive J favours parallel spins. There are 5 couplings, out to 9.3 Å, which take in those of longer bonds. The fit has no separate term for 3 bonds within that reach, the shortest at 6.59 Å, so their couplings are either missing or taken in by others. The fit misses the energies by 0.01 meV per spin, where those energies span 13 meV per spin.", "All of one atom's couplings add up to: Mo +12.3 meV. In such a sum each counts as positive where it favours this order. In the model, parallel spins lie 13 meV per spin above this order, with the structure held.", "In the model this order is stable against every small turn, so no spiral, canting or other order lies lower."]}, "run_times": {"this_property": ["r²SCAN+U single point, 9 runs (spin-polarised): from 21 s (18 atoms, 75 k-points) to 59 s (36 atoms, 36 k-points) on 4 vCPUs (AMD EPYC), summing to 7.0 min.", "r²SCAN+U single point, 5 runs (36 atoms, spin-polarised): from 19 s to 26 s (both of those: 24 k-points) on 16 vCPUs (AMD EPYC), summing to 1.8 min.", "UppASD, classical Heisenberg Monte Carlo temperature scan with the model's ground state and spin waves (4 spins and 32 couplings per cell, supercells of some thousands of spins): 32 s on 16 vCPUs (AMD EPYC).", "Together these used 65 vCPU-minutes."]}}